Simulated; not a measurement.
{"title": "The residual resistivity of Ru (hcp) with Si on sites of Ru, 12.0 for each 100 of all its sites", "composition, at.%": {"Ru": 88.0, "Si": 12.0}, "the perfect crystal": "Ru (hcp), P6_3/mmc (194)", "series": ["The residual resistivity of Ru (hcp) with Si on sites of Ru", "The residual resistivity of Ru (hcp) with defects, about 12 for each 100 of all the crystal's sites", "The residual resistivity of metals with Si on sites of the host, about 12 for each 100 of all the crystal's sites"], "method": "The Kubo–Greenwood formula, summed by our own script on the levels and velocities of plane-wave PAW DFT in VASP 6.6.1, in r²SCAN, PBEsol and LDA, all on structures that PBEsol relaxed at 400 eV on 2×2×2 k-points. Each method has one self-consistent run on each cell, on 8 other inequivalent k-points, at 400 eV, with a Gaussian smearing of 0.1 eV and the PBE PAW datasets Si and Ru. The runs have no spin, and no moments were tried. A periodic cell conducts perfectly by itself, so each one's conductivity, as a mean over directions, was summed with an added scattering rate η of 0.1 to 0.5 eV (a Lorentzian's half width), and fitted to 1/(ρ + aη) + cη. The result is the cells' mean ρ, and the extrapolation is our own. The atoms are at rest, so it leaves out phonons, as well as grain boundaries, surfaces, spin–orbit coupling and localisation beyond the cell.", "structures found by": "Three supercells of different shapes each had 192 Ru sites. In each, 23 random Ru atoms were replaced by Si. Each cell was shaken and relaxed on the learned potential PET-MAD, and PBEsol then relaxed its atoms and its cell. The disorder is frozen in, and wasn't annealed. We didn't calculate whether the crystal would hold so much, or would hold it in this form, so a real film may instead have other defects, clusters or a second phase.", "our tests": "We compared about 680 of our results with about 3 defects for each 100 sites, in PBEsol, with the dilute limit by another method and program, which they needn't match exactly. In hosts with ample carriers, about 530 defects with no spin gave a median of 0.99 times that limit, with four fifths between 0.78 and 1.22 times, and all between 0.3 and 2.5. Another 70 weak scatterers, whose limit is under 5 µΩ·cm, gave 0.8 to 2.3 times, and 34 that were run with spin 0.2 to 1.9. In semimetals and other hosts with few carriers, 46 gave 0.1 to 3.3 times. That leaves out the cases that we call unresolved and ten whose guests lay in another place, and no larger amount was compared. The functionals share these errors, so their spread is no bound on them.", "lab check": "This method narrowly passed its lab check on crystals. r²SCAN (or PBEsol, for three with moments) was off by a factor of 1.32 on average, where our limit for passing is 1.35, against the measured residual resistivities of 21 crystals with 2 to 26% of vacancies or solutes. It gave 0.6 to 1.3 times the measured value, but 3.5 times for one nitride whose perfect crystal is unstable. It put in the right order all ten pairs that differ only in amount, and whose measured values differ by over 20%. None had interstitials or exchanged atoms, and none was of NiAl, TiN, Ru, Mo, Rh or Ir.", "results": {"r²SCAN": {"the residual resistivity, in µΩ·cm": 74.1, "the same from each cell alone, µΩ·cm": [75.2, 69.1, 77.9], "the same from η of 0.2 to 0.6 eV, µΩ·cm": 74.7, "the same for the perfect crystal, which should give zero, µΩ·cm": 0.3, "states at the Fermi level, per eV and atom": 0.8, "the perfect crystal's states there": 0.83}, "PBEsol": {"the residual resistivity, in µΩ·cm": 73.3, "the same from each cell alone, µΩ·cm": [74.7, 68.5, 76.8], "the same from η of 0.2 to 0.6 eV, µΩ·cm": 74.0, "the same for the perfect crystal, which should give zero, µΩ·cm": 0.3, "states at the Fermi level, per eV and atom": 0.84, "the perfect crystal's states there": 0.85}, "LDA": {"the residual resistivity, in µΩ·cm": 72.6, "the same from each cell alone, µΩ·cm": [73.9, 67.9, 76.0], "the same from η of 0.2 to 0.6 eV, µΩ·cm": 73.2, "the same for the perfect crystal, which should give zero, µΩ·cm": 0.3, "states at the Fermi level, per eV and atom": 0.84, "the perfect crystal's states there": 0.86}}, "the methods' range, as % of their mean": 2, "the resistivity over the number of defects for each 100 of all the sites, µΩ·cm": {"r²SCAN": 6.2, "PBEsol": 6.1, "LDA": 6.1}, "each element's rough share of the states at the Fermi level within the atoms' spheres, in r²SCAN, %": {"Ru": 100, "Si": 0}, "the relaxed cells, in PBEsol": {"density, g/cm³": 11.7, "the perfect crystal's density, g/cm³": 12.7, "swelling over the perfect crystal with as many sites, % by volume (unsure by 0.5 points or more)": -0.6, "the largest principal strain of any cell against the perfect crystal, at equal volumes, % (unsure by up to 2 points)": 0.5, "rms move of the atoms from their sites, Å": 0.08, "shortest and typical distance from an atom of the first element to the nearest of the second, Å": {"Si–Si": [2.67, 2.79], "Si–Ru": [2.36, 2.54], "Ru–Ru": [2.54, 2.6]}}, "the first cell": {"vectors, Å": [[5.352, -9.27, -8.504], [10.669, 0.014, 8.466], [-5.374, -9.281, 8.502]], "atoms, Å": [["Si", -0.04, -12.43, 1.12], ["Si", 3.99, -14.66, 5.3], ["Si", 5.42, -12.36, 5.28], ["Si", 3.98, -10.09, 1.0], ["Si", 3.95, -9.99, 5.39], ["Si", 3.94, -8.49, 3.18], ["Si", 2.65, -7.67, 9.57], ["Si", 8.05, -16.89, 5.19], ["Si", 6.62, -8.52, -0.99], ["Si", 5.33, -6.19, 3.16], ["Si", 5.31, -6.19, 7.35], ["Si", 9.34, -14.51, 5.24], ["Si", 7.88, -12.35, 1.04], ["Si", 6.65, -8.53, -5.42], ["Si", 10.66, -10.74, 3.26], ["Si", 10.65, -10.74, 7.3], ["Si", 8.1, -7.79, -3.21], ["Si", 6.74, -3.81, 3.14], ["Si", 10.79, -12.5, 1.04], ["Si", 10.62, -10.88, -1.09], ["Si", 6.7, -0.82, 5.18], ["Si", 12.05, -8.47, -0.93], ["Si", 1.34, -3.87, -1.07], ["Ru", 1.31, -14.7, 1.07], ["Ru", 2.66, -15.51, 3.24], ["Ru", 1.33, -13.12, 3.21], ["Ru", 0.01, -12.38, 5.3], ["Ru", 1.3, -13.15, 7.45], ["Ru", -1.36, -10.05, 5.32], ["Ru", -0.05, -10.83, 7.44], ["Ru", -2.72, -7.72, 5.3], ["Ru", -1.39, -8.51, 7.45], ["Ru", 2.65, -17.0, 1.04], ["Ru", 4.02, -17.79, 3.19], ["Ru", 5.3, -15.44, 7.4], ["Ru", 2.68, -12.37, 1.06], ["Ru", 3.99, -13.13, 3.18], ["Ru", 2.69, -12.39, 5.32], ["Ru", 4.0, -13.17, 7.42], ["Ru", 1.29, -10.09, 1.05], ["Ru", 2.68, -10.76, 3.2], ["Ru", 1.29, -10.04, 5.33], ["Ru", 2.66, -10.81, 7.42], ["Ru", 1.31, -10.06, 9.53], ["Ru", 2.64, -10.78, 11.62], ["Ru", -0.01, -7.73, 1.06], ["Ru", 1.27, -8.52, 3.19], ["Ru", -0.04, -7.73, 5.3], ["Ru", 1.32, -8.48, 7.43], ["Ru", -0.03, -7.71, 9.55], ["Ru", 1.33, -8.48, 11.59], ["Ru", -1.37, -5.4, 5.32], ["Ru", -0.03, -6.18, 7.46], ["Ru", 3.98, -14.69, 1.1], ["Ru", 5.31, -15.48, 3.2], ["Ru", 2.66, -12.35, -3.18], ["Ru", 3.99, -13.12, -1.07], ["Ru", 6.63, -14.63, 5.3], ["Ru", 7.99, -15.42, 7.41], ["Ru", 5.28, -12.37, 1.05], ["Ru", 6.66, -13.1, 3.16], ["Ru", 6.65, -13.13, 7.44], ["Ru", 5.31, -12.36, 9.52], ["Ru", 6.62, -13.13, 11.66], ["Ru", 4.01, -10.04, -3.18], ["Ru", 5.3, -10.83, -1.1], ["Ru", 5.26, -10.76, 3.17], ["Ru", 5.32, -10.82, 7.44], ["Ru", 3.97, -10.05, 9.52], ["Ru", 5.3, -10.8, 11.65], ["Ru", 2.69, -7.71, -3.19], ["Ru", 3.97, -8.5, -1.1], ["Ru", 2.67, -7.8, 1.09], ["Ru", 2.64, -7.75, 5.32], ["Ru", 3.96, -8.47, 7.46], ["Ru", 3.94, -8.5, 11.62], ["Ru", 9.28, -17.76, 7.38], ["Ru", 1.35, -5.42, 1.08], ["Ru", 2.68, -6.19, 3.21], ["Ru", 1.31, -5.42, 5.31], ["Ru", 2.63, -6.18, 7.41], ["Ru", 6.64, -14.69, 1.07], ["Ru", 8.03, -15.36, 3.19], ["Ru", 0.0, -3.11, 1.07], ["Ru", 1.36, -3.88, 3.16], ["Ru", 5.36, -12.36, -3.21], ["Ru", 6.67, -13.13, -1.08], ["Ru", 9.31, -14.7, 9.53], ["Ru", -0.02, -15.44, 3.19], ["Ru", 8.02, -12.33, 5.27], ["Ru", 9.32, -13.1, 7.44], ["Ru", 7.97, -12.34, 9.55], ["Ru", -1.34, -13.17, 3.21], ["Ru", 6.62, -10.05, 1.06], ["Ru", 7.89, -10.78, 3.21], ["Ru", 6.61, -10.05, 5.3], ["Ru", 7.96, -10.8, 7.42], ["Ru", 6.64, -10.03, 9.55], ["Ru", 7.98, -10.8, 11.64], ["Ru", 6.6, -10.01, 13.78], ["Ru", -2.73, -10.82, 7.41], ["Ru", 5.46, -7.74, -3.2], ["Ru", 5.31, -7.74, 1.08], ["Ru", 6.64, -8.5, 3.15], ["Ru", 5.29, -7.74, 5.26], ["Ru", 6.65, -8.48, 7.39], ["Ru", 5.33, -7.68, 9.56], ["Ru", 6.64, -8.48, 11.66], ["Ru", 5.3, -7.71, 13.77], ["Ru", -4.06, -8.5, 7.46], ["Ru", 4.02, -5.42, -3.16], ["Ru", 5.34, -6.19, -1.07], ["Ru", 4.02, -5.43, 1.05], ["Ru", 4.01, -5.37, 5.33], ["Ru", 3.99, -5.4, 9.52], ["Ru", 5.3, -6.13, 11.65], ["Ru", 10.62, -15.43, 7.39], ["Ru", -2.71, -12.38, 5.3], ["Ru", 4.02, -3.89, -1.07], ["Ru", 2.67, -3.09, 1.07], ["Ru", 4.02, -3.84, 3.18], ["Ru", 2.67, -3.09, 5.34], ["Ru", 3.99, -3.74, 7.5], ["Ru", 9.35, -12.97, 3.0], ["Ru", 1.33, -0.79, 1.03], ["Ru", 2.69, -1.58, 3.18], ["Ru", 6.73, -9.99, -3.25], ["Ru", 7.95, -10.81, -1.11], ["Ru", -0.02, -17.01, 1.05], ["Ru", 10.68, -12.34, 5.27], ["Ru", 1.3, -13.09, -1.02], ["Ru", 9.36, -10.2, 1.06], ["Ru", 9.28, -10.01, 5.27], ["Ru", 9.35, -10.06, 9.52], ["Ru", -0.03, -10.84, 3.21], ["Ru", 9.37, -8.56, -1.08], ["Ru", 8.0, -7.78, 1.05], ["Ru", 9.31, -8.48, 3.15], ["Ru", 7.98, -7.73, 5.28], ["Ru", 9.33, -8.45, 7.41], ["Ru", 7.97, -7.73, 9.52], ["Ru", -1.35, -8.5, 3.18], ["Ru", 1.3, -14.65, 5.32], ["Ru", 8.02, -6.28, -1.13], ["Ru", 6.67, -5.43, 1.04], ["Ru", 8.01, -6.19, 3.15], ["Ru", 6.62, -5.41, 5.21], ["Ru", 7.98, -6.18, 7.39], ["Ru", 6.66, -5.45, 9.53], ["Ru", 7.98, -6.15, 11.66], ["Ru", 11.99, -14.64, 5.29], ["Ru", 2.64, -15.43, -1.05], ["Ru", 5.37, -3.09, 1.03], ["Ru", 5.33, -3.08, 5.29], ["Ru", 6.67, -3.88, 7.38], ["Ru", 12.03, -13.12, 3.15], ["Ru", -1.38, -10.05, 9.56], ["Ru", 5.35, -1.52, 3.15], ["Ru", 9.38, -10.05, -3.19], ["Ru", 12.01, -10.02, 5.27], ["Ru", 2.67, -10.83, -1.07], ["Ru", 10.67, -7.75, 1.06], ["Ru", 12.02, -8.48, 3.16], ["Ru", 10.67, -7.71, 5.28], ["Ru", 1.34, -8.47, -1.06], ["Ru", 9.34, -5.42, 1.01], ["Ru", 10.65, -6.17, 3.14], ["Ru", 9.33, -5.38, 5.26], ["Ru", 10.63, -6.16, 7.4], ["Ru", 9.32, -5.39, 9.53], ["Ru", 0.0, -6.19, 3.2], ["Ru", 2.64, -12.38, 9.52], ["Ru", 9.35, -3.87, 3.14], ["Ru", 8.0, -3.12, 5.28], ["Ru", 9.32, -3.84, 7.4], ["Ru", 8.02, -3.06, 9.51], ["Ru", -1.33, -3.85, 3.2], ["Ru", 7.83, -1.48, 7.35], ["Ru", 11.95, -10.11, 1.08], ["Ru", 13.37, -10.82, 3.15], ["Ru", 5.64, -17.17, 5.42], ["Ru", 13.35, -7.71, 1.05], ["Ru", 4.01, -8.51, -5.32], ["Ru", 6.64, -14.7, 9.53], ["Ru", 13.35, -6.18, 3.16], ["Ru", 12.0, -5.38, 5.26], ["Ru", 2.68, -6.2, -1.05], ["Ru", 10.67, -3.06, 5.25], ["Ru", 3.93, -10.03, 13.78], ["Ru", 10.63, -1.52, 7.4], ["Ru", 14.65, -10.03, 1.01], ["Ru", 5.32, -10.83, -5.32]]}, "run_times": ["relaxations with the learned potential PET-MAD, and not DFT, 4 runs (192 atoms): 33 to 45 s each on 4 vCPUs (AMD EPYC).", "PBEsol relaxation, in VASP, 4 runs (192 atoms): 1,174 to 4,028 s each on 32 vCPUs (AMD EPYC).", "r²SCAN single point with optical matrix elements, in VASP, 6 runs (192 atoms): 1,785 to 3,545 s each on 32 vCPUs (AMD EPYC, Intel Xeon).", "PBEsol single point with optical matrix elements, in VASP, 6 runs (192 atoms): 1,512 to 2,956 s each on 32 vCPUs (AMD EPYC).", "LDA single point with optical matrix elements, in VASP, 6 runs (192 atoms): 1,286 to 3,692 s each on 32 vCPUs (AMD EPYC, Intel Xeon)."]}